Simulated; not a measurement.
{"film": "amorphous GeSe", "guest": "Co", "charge": "+1", "method": "Plane-wave PAW DFT in our DFT code, at Γ, in fixed periodic cells with one added atom of the guest. Many starts were proposed by a learned potential, and r²SCAN found every structure here, with a cutoff of 330 eV, coarse grids and a held total spin. Energies are single points at those structures, with a free spin and the program's search for lower electronic states, in r²SCAN, r²SCAN+rVV10 and PBEsol at 570 eV, and in HSE06 and DD-PBE0 at 510 eV. (The cutoffs are smooth, and the program's warnings quote their upper ends, 10% higher.) Another method may prefer another site, spin or path than r²SCAN's. DD-PBE0 is PBE0 with 1/ε∞ of exact exchange, here 0.11. A full shell with a wide gap was tested for a magnetic state only in r²SCAN. There is no spin–orbit coupling, and no thermal or zero-point term. A cell's highest filled and lowest empty Kohn–Sham levels are given where they lie at the guest, shifted for its images, which can put them outside the gap.", "cells": "The film is modelled by 6 periodic cells, with no surface, which were chosen from 10 for a low energy and a wide gap. First a learned NEP potential quenched them from the melt at a median rate of about 0.5 K/ps under 0.3 GPa, and the learned PET-MAD-S 1.6 annealed those. r²SCAN, in an earlier build of our DFT code, then aged each by keeping whichever of over 100 local disturbances lowered it, and r²SCAN+rVV10 relaxed it to zero stress. This record uses 2 of them.", "check_against_measurements": "This film and charge haven't been checked. In the method's main check, which it missed, singly charged ions' barriers in SiO₂ and As₂Se₃ were about a quarter too low. Six looser comparisons were from 56% too low to 31% too high, and four disputed or doubtful measurements were missed by factors of 2 to 9.", "known_errors": "Cells' barriers scatter by a median 21% of their mean. A missed chain leaves a barrier too high, and a missed site too low. Searched twice as hard from another seed, 11 barriers under 2.8 eV moved by a mean of 7% (37% at worst). Higher ones are usually too high: 11 moved by a mean of 12% (39% at worst), mostly downwards. The RPA, at r²SCAN's structures, differed from 113 full shells' barriers by a mean of 4%, and VASP's r²SCAN from 14 barriers by 1%. In cells four times as large, 9 barriers at charge +1 moved by a mean of 1.4%, and 3 other saddles weren't found again. Real films have rarer and deeper traps, and other defects, than a few small cells do.", "film_alone": {"atoms_in_a_cell": {"Ge": 52, "Se": 52}, "density_g_per_cm3": 4.72, "r²SCAN_permittivity_at_Γ_as_a_median_of_three_cells": {"static": 15.19, "optical": 8.98}, "gap_at_Γ_eV": {"r²SCAN": 0.98, "r²SCAN+rVV10": 0.97, "PBEsol": 0.78, "HSE06": 1.33, "DD-PBE0": 1.3}}, "definitions": "A cell's barrier is the highest top on the lowest chain of hops found that takes the guest from its lowest site to a site at least 10 Å away, and counts from the lowest site. The search, in r²SCAN, pulled the guest from the low sites in many directions, ran elastic bands between some of them, converged the saddles that mattered, and relaxed to both sides of each. The other methods were run only at the first site and r²SCAN's one or two highest tops, so they can miss their own highest. It's that atom's own barrier, with no field and no other defect. The charge is the whole cell's, and the barrier has no correction for its images. The film's strain energy is that of its atoms as they stand, with the guest taken away, over the untouched film. Its lasting change compares the last site with the first, each emptied and relaxed. Two of the film's atoms count as bonded up to 0.33 Å over their covalent radii's sum, unless both are Si, Ge, B or P and they share two or more N, O or C neighbours. A bond is listed as broken or made only if their distance also changes by over 0.5 Å, and a metal's contacts with metals, Si or Ge aren't listed.", "this_charge's_mean_energy_over_the_stablest_at_mid-gap_eV": {"r²SCAN": 0.19, "HSE06": 0.41}, "mean_barrier_eV": {"r²SCAN": 1.5, "r²SCAN+rVV10": 1.51, "PBEsol": 1.73, "HSE06": 1.05, "DD-PBE0": 1.47}, "methods_spread_percent_of_r²SCAN's": 45, "methods_agree_on_the_cells'_order": true, "rates": {"about": "log₁₀ of the rate a second of such a move, from each method's mean barrier, with an assumed prefactor of 10¹³ a second, no field, and the film and the charge unchanged. An error of 0.2 eV is 1.5 powers of ten at 400 °C.", "100 °C": {"r²SCAN": -7.3, "r²SCAN+rVV10": -7.4, "PBEsol": -10.4, "HSE06": -1.2, "DD-PBE0": -6.9, "r²SCAN's_slowest_and_fastest_cells": [-11.8, -2.6]}, "400 °C": {"r²SCAN": 1.8, "r²SCAN+rVV10": 1.7, "PBEsol": 0.0, "HSE06": 5.1, "DD-PBE0": 2.0, "r²SCAN's_slowest_and_fastest_cells": [-0.7, 4.3]}}, "by_cell": {"cell 1": {"search": "258 pulls and 23 bands met 138 sites and 29 converged saddles, in 12,503 force calls, of which the last 3,918 gained little or nothing.", "barrier_eV": {"r²SCAN": 1.16, "r²SCAN+rVV10": 1.16, "PBEsol": 1.68, "HSE06": 0.66, "DD-PBE0": 1.14}, "r²SCAN": {"lowest_site": {"film's_bonds_changed": {"broken": {"Ge–Ge": 2, "Ge–Se": 2}, "made": {"Ge–Se": 1}}, "neighbours_Å": "Ge 2.32, Ge 2.33, Se 2.35, Se 2.35, Ge 2.36", "guest's_Bader_charge_e": 0.23, "cell's_moment_μB": 2.0, "guest's_Hirshfeld_moment_μB": 0.97, "film's_strain_energy_eV": 1.42, "atoms_within_3.6_Å_of_the_guest_xyz": "Ge -1.06 0.63 1.96; Ge -1.60 -0.65 -1.56; Se 0.51 -1.90 1.28; Se -0.37 2.23 -0.66; Ge 1.62 -0.52 -1.63; Ge 1.91 2.82 -0.45"}, "highest_top": {"distance_from_the_lowest_site_Å": 2.9, "film's_bonds_changed_since_then": {"broken": {"Ge–Se": 1}, "made": {"Ge–Ge": 1, "Ge–Se": 2}}, "neighbours_Å": "Se 2.47, Se 2.48, Ge 2.64, Ge 2.65, Ge 3.06", "guest's_Bader_charge_e": 0.5, "cell's_moment_μB": 2.0, "guest's_Hirshfeld_moment_μB": 1.85, "film's_strain_energy_eV": 0.37, "atoms_within_3.6_Å_of_the_guest_xyz": "Se 1.81 1.40 0.93; Se -0.34 -1.68 1.79; Ge -2.43 0.57 -0.86; Ge 0.66 1.89 -1.74; Ge 1.55 -2.05 -1.66; Se 0.29 -0.58 -3.21"}, "hops": [{"top_eV": 0.72, "neighbours_at_the_top_Å": "Ge 2.33, Ge 2.34, Ge 2.37, Se 2.39, Se 2.61", "next_site_eV": 0.39, "neighbours_there_Å": "Ge 2.32, Ge 2.33, Se 2.35, Ge 2.37, Se 2.48", "guest_moves_Å": 0.3, "film's_largest_move_Å": 1.6, "lesser_sites_passed": 1}, {"top_eV": 0.78, "neighbours_at_the_top_Å": "Ge 2.26, Se 2.31, Ge 2.35, Ge 2.43", "next_site_eV": 0.59, "neighbours_there_Å": "Ge 2.28, Ge 2.31, Se 2.34, Se 2.40", "guest_moves_Å": 1.7, "film's_largest_move_Å": 1.0, "lesser_sites_passed": 1}, {"top_eV": 1.16, "neighbours_at_the_top_Å": "Se 2.47, Se 2.48, Ge 2.64, Ge 2.65, Ge 3.06", "next_site_eV": 0.57, "neighbours_there_Å": "Ge 2.39, Se 2.46, Se 2.48, Se 2.55", "guest_moves_Å": 3.7, "film's_largest_move_Å": 1.0, "lesser_sites_passed": 4}, {"top_eV": 1.13, "neighbours_at_the_top_Å": "Se 2.43, Se 2.57, Se 2.58, Ge 2.65, Se 2.68, Ge 2.75", "next_site_eV": 0.11, "neighbours_there_Å": "Ge 2.31, Se 2.40, Se 2.43, Se 2.44", "guest_moves_Å": 4.7, "film's_largest_move_Å": 0.3, "lesser_sites_passed": 5}, {"top_eV": 0.95, "neighbours_at_the_top_Å": "Se 2.40, Se 2.40, Se 2.43", "next_site_eV": 0.76, "neighbours_there_Å": "Se 2.53, Se 2.56, Se 2.57, Se 2.71, Se 2.75", "guest_moves_Å": 4.5, "film's_largest_move_Å": 1.1, "lesser_sites_passed": 2}, {"top_eV": 0.95, "top_is": "a site with next to no barrier beside it", "neighbours_at_the_top_Å": "Se 2.40, Ge 2.42, Se 2.51, Se 2.53", "next_site_eV": 0.95, "neighbours_there_Å": "Se 2.40, Ge 2.42, Se 2.51, Se 2.53", "guest_moves_Å": 1.4, "film's_largest_move_Å": 0.5}], "film's_bonds_changed_at_the_end": {"broken": {"Ge–Se": 2}, "made": {"Ge–Ge": 1, "Ge–Se": 3}}, "lasting_change_in_the_film_eV": 0.0}}, "cell 2": {"search": "8 paths that a learned potential proposed, 265 pulls (89 of them drawing together atoms of the film that had lost a bond) and 10 bands met 228 sites and 46 converged saddles, in 17,156 force calls, of which the last 4,458 gained little or nothing.", "barrier_eV": {"r²SCAN": 1.83, "r²SCAN+rVV10": 1.86, "PBEsol": 1.78, "HSE06": 1.44, "DD-PBE0": 1.81}, "r²SCAN": {"lowest_site": {"film's_bonds_changed": {"broken": {"Ge–Se": 3}, "made": {"Ge–Se": 3}}, "neighbours_Å": "Ge 2.27, Ge 2.32, Ge 2.34, Se 2.38, Se 2.42, Se 2.48", "guest's_Bader_charge_e": 0.14, "cell's_moment_μB": 0, "film's_strain_energy_eV": 1.48, "atoms_within_3.6_Å_of_the_guest_xyz": "Ge -0.03 1.58 -1.63; Ge 1.74 1.06 1.11; Ge 1.38 -1.02 -1.59; Se -1.79 -1.20 -1.01; Se 0.04 -1.48 1.92; Se -1.27 1.63 1.37"}, "highest_top": {"distance_from_the_lowest_site_Å": 3.7, "film's_bonds_changed_since_then": {"broken": {"Ge–Ge": 1, "Ge–Se": 2}, "made": {"Ge–Se": 3}}, "neighbours_Å": "Ge 2.25, Se 2.25, Ge 2.25, Se 2.33", "guest's_Bader_charge_e": 0.28, "cell's_moment_μB": 0.0, "guest's_Hirshfeld_moment_μB": 0.08, "lowest_empty_level": {"over_the_film's_valence_edge_eV": 0.43, "share_on_the_guest": 0.47}, "film's_strain_energy_eV": 2.45, "atoms_within_3.6_Å_of_the_guest_xyz": "Ge 1.02 -1.01 -1.73; Se 0.97 2.02 0.19; Ge -2.03 -0.97 0.17; Se 1.07 -1.45 1.48; Ge -2.84 1.35 -0.39; Ge 3.10 1.09 0.02; Se -1.64 1.65 -2.44; Ge 1.84 -2.93 -0.41"}, "hops": [{"top_eV": 0.92, "neighbours_at_the_top_Å": "Ge 2.26, Se 2.27, Ge 2.30, Se 2.38, Se 2.52, Ge 3.05", "next_site_eV": 0.59, "neighbours_there_Å": "Ge 2.32, Ge 2.34, Ge 2.39, Se 2.39, Se 2.39, Se 2.40", "guest_moves_Å": 2.3, "film's_largest_move_Å": 1.3, "lesser_sites_passed": 3}, {"top_eV": 1.83, "neighbours_at_the_top_Å": "Ge 2.25, Se 2.25, Ge 2.25, Se 2.33", "next_site_eV": 1.24, "neighbours_there_Å": "Ge 2.25, Ge 2.27, Se 2.28, Se 2.34, Ge 2.72, Ge 3.00, Ge 3.05", "guest_moves_Å": 3.6, "film's_largest_move_Å": 0.8, "lesser_sites_passed": 5}, {"top_eV": 1.43, "neighbours_at_the_top_Å": "Ge 2.28, Se 2.33, Se 2.38, Se 2.41, Se 2.50, Ge 2.90", "next_site_eV": 0.4, "neighbours_there_Å": "Ge 2.32, Ge 2.34, Se 2.36, Se 2.39, Se 2.48, Se 2.52", "guest_moves_Å": 2.8, "film's_largest_move_Å": 1.1, "lesser_sites_passed": 3}, {"top_eV": 1.46, "neighbours_at_the_top_Å": "Se 2.28, Se 2.30, Ge 2.30, Se 2.32, Ge 2.80, Se 2.84, Ge 3.05", "next_site_eV": 0.86, "neighbours_there_Å": "Ge 2.29, Se 2.30, Se 2.36, Se 2.43, Se 2.48", "guest_moves_Å": 3.0, "film's_largest_move_Å": 0.8, "lesser_sites_passed": 7}, {"top_eV": 1.45, "neighbours_at_the_top_Å": "Ge 2.28, Se 2.28, Se 2.29, Se 2.35", "next_site_eV": 1.14, "neighbours_there_Å": "Ge 2.33, Se 2.34, Ge 2.35, Se 2.45, Se 2.45", "guest_moves_Å": 2.5, "film's_largest_move_Å": 0.6, "lesser_sites_passed": 2}, {"top_eV": 1.08, "neighbours_at_the_top_Å": "Ge 2.20, Se 2.25, Se 2.28, Se 3.00", "next_site_eV": 1.54, "neighbours_there_Å": "Ge 2.27, Se 2.40, Ge 2.41, Se 2.46, Se 2.52, Ge 2.96", "guest_moves_Å": 3.7, "film's_largest_move_Å": 0.7, "lesser_sites_passed": 5}], "film's_bonds_changed_at_the_end": {"broken": {"Ge–Se": 2}, "made": {"Ge–Se": 4}}, "lasting_change_in_the_film_eV": -0.32}}}, "doubts": ["Some of these results are doubtful; see the notes after them."], "notes_on_the_results": {"doubts": ["At the lowest site in cell 1, in r²SCAN, r²SCAN+rVV10, PBEsol and HSE06, a hole lies in the film, or in a new bond between its anions.", "At the lowest site in cell 1, in DD-PBE0, much of the spin lies in the film, away from the guest.", "At the highest top in cell 2, the state in HSE06 has a moment of about 2 μB, but the structure was found with 0.", "In cell 2 the single points put the barrier far from the search's own, so an electronic state probably differs."]}, "run_times": ["further relaxations at one charge, in r²SCAN at the searches' cutoff, in our DFT code, 2 runs (105 atoms): 229 to 335 s each on one H100.", "a stretch of the search for hops, in r²SCAN at the searches' cutoff, in our DFT code, 4 runs (105 atoms): 461 to 4,264 s each on one H100.", "bands that could complete a lower chain, in r²SCAN at the searches' cutoff, in our DFT code (105 atoms): 40 s on one H100.", "single points in r²SCAN, with the search for lower states, in our DFT code, 7 runs (104 to 105 atoms): 300 to 4,781 s each on 8 vCPUs (AMD EPYC, AMD EPYC 9755, Intel Xeon).", "single points in r²SCAN, then r²SCAN+rVV10, then PBEsol, with the search for lower states, in our DFT code, 5 runs (105 atoms): 1,070 to 1,999 s each on 8 vCPUs (AMD EPYC 9755, Intel Xeon).", "single points in HSE06, then DD-PBE0, with the search for lower states, in our DFT code, 5 runs (105 atoms): 55 to 121 s each on one H100.", "relaxations of the film with the guest taken out, in r²SCAN at the searches' cutoff, in our DFT code, 2 runs (104 atoms): 660 to 2,003 s each on 4 vCPUs (AMD EPYC 9755, Intel Xeon).", "searches for saddles and their ends with a learned potential, and not DFT, 2 runs (105 atoms): 395 to 518 s each on one shared H100.", "saddles from proposed paths, in r²SCAN at the searches' cutoff, in our DFT code (105 atoms): 446 s on one H100."]}